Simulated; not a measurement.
{"material": "amorphous Al₀.₉Mg₀.₁O₁.₄₅ on monolayer MoSe₂", "family": "amorphous insulators on monolayer channels", "design": {"channel": "MoSe2", "host": "Al", "guest": "Mg", "share": 0.1, "nitrogen": 0}, "what": "one periodic stack of amorphous Al₀.₉Mg₀.₁O₁.₄₅ and monolayer MoSe₂, with two interfaces", "formula": "Al54Mg6Mo12H8O91Se24", "method": "A stack is periodic, with one perfect trigonal prismatic sheet of 12 formula units between the two faces of a film of the insulator. The film was melted and quenched alone by the learned potential PET-MAD, with every mass set to 25 u, and four hydrogens on each face, which extra anions balance (two H₂O in an oxide). Restraints kept it within 21 Å, the anions apart, and each hydrogen on an anion near its face. That potential, with D3's dispersion, laid the sheet on the film and set the stack's height. Then r²SCAN+rVV10 relaxed its atoms for up to about eight steps at Γ, and r²SCAN at one other k-point lined up the sheet and the film's middle by the potentials at their atoms. The insulator's edges are medians over 6 cells of the glass alone, which PET-MAD quenched and r²SCAN relaxed. They are from PBE0 with 1/ε∞ of exact exchange, in one snapshot of PET-MAD's zero-point and 300 K vibrations. The sheet is cut from the 2H crystal, as r²SCAN+rVV10 relaxes that. Its edges are the free sheet's in HSE06, each moved as spin–orbit coupling moves r²SCAN's. The code is our DFT code, but for the crystal, the spin–orbit shifts and the glass's ε∞, which are VASP's.", "check_against_measurements": {"summary": "This method failed its check, against 20 barriers for holes by photoemission on MoS₂ and WS₂ of one or more layers. A change of insulator was 1.31 eV off (root mean square), where 0.5 was allowed and predicting no change gives 1.28. The values were 1.0 eV off, and the worst, one each of TiO₂ and ZnO, 2.5 eV. Three changes of channel on silica were 0.95 eV off, against 0.57. Six conduction edges by internal photoemission were from 0.4 eV too low to 1.4 eV too high. These figures are from before hydrogen was tethered to the anions in the melt. The channel's gap, which the barrier for electrons subtracts, is unchecked, as are the density, the permittivity and the bonds.", "properties": {}}, "caveats": ["The barriers rest on the dipoles of the film's faces, which the potential and the assumed amount of hydrogen set, and the standard errors leave that out. The potential feels no long-range field, and nothing keeps a film unpolarised. So a stack's barriers are for the film's middle, between faces whose own can differ by 2 eV. An insulator that is grown on a sheet may meet it quite differently, and its screening of the sheet's gap isn't included.", "A stack has a gap if r²SCAN gives it over 0.3 eV at its one k-point. The others are averaged in, and the mean is unsound if they are the majority.", "By our own rule, a cell is partly crystallised if its cations' strongest Bragg peak is over half a perfect crystal's. Glassy ones have 0.15 to 0.4 of it, and some lie between.", "The hybrid's gaps of these glasses can miss those of real films by about 2 eV either way. Silica's is 9.9 eV against a measured 8.9 (Afanas'ev and Stesmans, 2000).", "The quick quench leaves defects in some films, such as molecules of water, or silicon with under four anions."], "this_stack": {"electron_barrier_ev": 1.704, "hole_barrier_ev": 3.579, "r2scan_gap_at_one_k_point_ev": 1.994}, "mean_of_all_stacks": {"electron_barrier_ev": 1.892, "hole_barrier_ev": 3.392, "percent_with_a_gap": 100.0}, "partly_crystallised": false, "strongest_bragg_peak_of_the_cations": 0.198, "closest_pair_across_without_hydrogen": {"atoms": "Se–O", "angstrom": 2.86}, "hydrogens_on_no_anion": 0, "oxygens_with_two_or_more_hydrogens": 1, "quench_ps": 14.7, "structure_from_learned_potential": {"lattice_angstrom": [[11.46, 0.0, 0.0], [-5.73, 9.924, 0.0], [0.0, 0.0, 26.893]], "sites_fractional": [["Mo", 0.1761, 0.6811, 0.0574], ["Se", 0.8442, 0.349, 0.9953], ["Se", 0.8427, 0.347, 0.1186], ["Mo", 0.3441, 0.0137, 0.0574], ["Se", 0.009, 0.6822, 0.9968], ["Se", 0.0093, 0.6802, 0.1194], ["Mo", 0.1762, 0.1808, 0.0576], ["Se", 0.8438, 0.847, 0.9954], ["Se", 0.8409, 0.8473, 0.1189], ["Mo", 0.3439, 0.5135, 0.0569], ["Se", 0.0107, 0.1814, 0.9955], ["Se", 0.0092, 0.1803, 0.1189], ["Mo", 0.5094, 0.8465, 0.0565], ["Se", 0.177, 0.5145, 0.9963], ["Se", 0.1768, 0.5141, 0.1186], ["Mo", 0.5095, 0.3467, 0.057], ["Se", 0.1764, 0.0129, 0.9972], ["Se", 0.1772, 0.0143, 0.1192], ["Mo", 0.6761, 0.6805, 0.0568], ["Se", 0.3425, 0.3463, 0.9956], ["Se", 0.3434, 0.3476, 0.1187], ["Mo", 0.8443, 0.014, 0.0567], ["Se", 0.5097, 0.6798, 0.9948], ["Se", 0.5093, 0.6802, 0.1177], ["Mo", 0.6766, 0.1819, 0.0565], ["Se", 0.3417, 0.8463, 0.9953], ["Se", 0.344, 0.847, 0.1186], ["Mo", 0.8426, 0.5141, 0.0574], ["Se", 0.5093, 0.1802, 0.9953], ["Se", 0.5104, 0.1806, 0.1185], ["Mo", 0.0081, 0.8471, 0.0582], ["Se", 0.6765, 0.5134, 0.9953], ["Se", 0.6754, 0.5139, 0.1186], ["Mo", 0.0096, 0.3469, 0.0573], ["Se", 0.6769, 0.0141, 0.9952], ["Se", 0.6777, 0.0157, 0.1169], ["Al", 0.5717, 0.1096, 0.3441], ["Al", 0.7499, 0.8509, 0.4169], ["O", 0.0465, 0.7628, 0.6223], ["O", 0.3056, 0.3749, 0.4003], ["O", 0.6587, 0.6749, 0.3894], ["O", 0.8332, 0.6626, 0.5522], ["Al", 0.7086, 0.8298, 0.7877], ["Al", 0.1171, 0.9215, 0.6666], ["Al", 0.6346, 0.5824, 0.4464], ["O", 0.5277, 0.999, 0.7047], ["Al", 0.9717, 0.0997, 0.4834], ["O", 0.5954, 0.0631, 0.4862], ["O", 0.2931, 0.3697, 0.7273], ["Al", 0.5294, 0.8716, 0.2721], ["O", 0.7821, 0.7442, 0.6519], ["O", 0.3173, 0.0567, 0.2647], ["Mg", 0.228, 0.8367, 0.3764], ["Al", 0.7069, 0.3517, 0.6741], ["Al", 0.9586, 0.3315, 0.7206], ["Al", 0.8712, 0.8009, 0.5133], ["Al", 0.9151, 0.0642, 0.7663], ["O", 0.0579, 0.9938, 0.6184], ["Al", 0.4342, 0.7144, 0.6187], ["O", 0.5431, 0.2425, 0.3297], ["O", 0.5445, 0.6127, 0.7381], ["Al", 0.4443, 0.3037, 0.6319], ["O", 0.3992, 0.2399, 0.5692], ["O", 0.6106, 0.1822, 0.7878], ["Mg", 0.0657, 0.9356, 0.4183], ["O", 0.897, 0.9034, 0.3804], ["Al", 0.207, 0.3595, 0.7892], ["O", 0.309, 0.7042, 0.7391], ["Al", 0.5062, 0.5478, 0.8015], ["O", 0.5212, 0.4662, 0.6557], ["O", 0.828, 0.033, 0.447], ["O", 0.1193, 0.1155, 0.4542], ["O", 0.1771, 0.7319, 0.5428], ["Al", 0.5481, 0.2915, 0.7791], ["O", 0.8265, 0.5329, 0.6516], ["O", 0.8408, 0.1637, 0.7509], ["Al", 0.1516, 0.3328, 0.5282], ["Al", 0.1644, 0.8498, 0.5021], ["O", 0.5059, 0.4822, 0.319], ["O", 0.0124, 0.8287, 0.4812], ["O", 0.367, 0.6591, 0.3823], ["O", 0.2538, 0.8873, 0.4483], ["Mg", 0.696, 0.5796, 0.7084], ["O", 0.3679, 0.1928, 0.7784], ["Al", 0.754, 0.3721, 0.4], ["O", 0.988, 0.7327, 0.373], ["O", 0.6007, 0.0716, 0.6025], ["O", 0.2265, 0.9721, 0.5514], ["O", 0.0142, 0.2736, 0.486], ["Al", 0.2199, 0.1143, 0.5843], ["Al", 0.9767, 0.9127, 0.8473], ["Al", 0.2656, 0.6183, 0.3259], ["O", 0.0828, 0.6039, 0.9009], ["O", 0.0233, 0.922, 0.2889], ["O", 0.5403, 0.2278, 0.6509], ["Al", 0.7398, 0.8632, 0.6702], ["Al", 0.1471, 0.5899, 0.7618], ["O", 0.2497, 0.4688, 0.308], ["O", 0.8093, 0.9123, 0.7305], ["Al", 0.9022, 0.7923, 0.3369], ["O", 0.1611, 0.4515, 0.5698], ["O", 0.8258, 0.0197, 0.6349], ["O", 0.094, 0.1745, 0.7677], ["O", 0.9312, 0.4453, 0.4161], ["O", 0.2011, 0.9929, 0.3652], ["Al", 0.6883, 0.0539, 0.4358], ["Al", 0.4726, 0.8241, 0.7235], ["O", 0.0108, 0.5115, 0.7149], ["O", 0.6196, 0.8943, 0.4067], ["O", 0.5779, 0.4445, 0.811], ["O", 0.7433, 0.7499, 0.471], ["Al", 0.4578, 0.5372, 0.5222], ["O", 0.5772, 0.4816, 0.5138], ["O", 0.8295, 0.6702, 0.7648], ["O", 0.0681, 0.3042, 0.6735], ["O", 0.3698, 0.7877, 0.3042], ["O", 0.8303, 0.1876, 0.5638], ["Al", 0.0068, 0.7593, 0.771], ["O", 0.8146, 0.4921, 0.8484], ["Al", 0.6147, 0.6574, 0.327], ["O", 0.0664, 0.7778, 0.7093], ["Al", 0.2837, 0.2567, 0.45], ["O", 0.6545, 0.6896, 0.827], ["O", 0.4665, 0.6472, 0.5668], ["O", 0.6534, 0.2979, 0.5317], ["Al", 0.8601, 0.6801, 0.615], ["Al", 0.9777, 0.6142, 0.8577], ["O", 0.7054, 0.468, 0.4388], ["Al", 0.9534, 0.045, 0.5892], ["O", 0.1344, 0.6363, 0.3474], ["Al", 0.328, 0.5361, 0.4282], ["O", 0.524, 0.833, 0.211], ["O", 0.1931, 0.5171, 0.4635], ["Al", 0.4694, 0.0364, 0.6477], ["Al", 0.1574, 0.4568, 0.6365], ["Al", 0.6488, 0.0778, 0.7578], ["O", 0.0803, 0.5572, 0.6249], ["O", 0.5845, 0.7894, 0.3151], ["O", 0.5596, 0.7961, 0.6687], ["O", 0.0671, 0.0438, 0.8886], ["O", 0.2889, 0.9836, 0.643], ["Al", 0.4355, 0.2306, 0.2828], ["O", 0.2684, 0.2372, 0.6391], ["Al", 0.1895, 0.0483, 0.3088], ["O", 0.5993, 0.8987, 0.7732], ["O", 0.4482, 0.9663, 0.3795], ["Al", 0.0908, 0.561, 0.5582], ["O", 0.8092, 0.4586, 0.3422], ["O", 0.1524, 0.286, 0.8558], ["Al", 0.3307, 0.3908, 0.3325], ["O", 0.3267, 0.5593, 0.6546], ["O", 0.5555, 0.3486, 0.2419], ["Al", 0.421, 0.508, 0.6938], ["O", 0.3077, 0.3701, 0.5038], ["O", 0.4115, 0.2137, 0.4629], ["O", 0.8978, 0.9618, 0.532], ["Mg", 0.7834, 0.489, 0.5125], ["Al", 0.0189, 0.427, 0.4657], ["O", 0.0757, 0.6662, 0.8003], ["Mg", 0.6728, 0.4643, 0.3021], ["O", 0.6006, 0.0354, 0.2941], ["O", 0.1481, 0.057, 0.7068], ["O", 0.9583, 0.4839, 0.5162], ["Al", 0.7722, 0.1425, 0.6245], ["Al", 0.4862, 0.8271, 0.3641], ["Al", 0.7493, 0.5872, 0.8234], ["Al", 0.6692, 0.154, 0.5417], ["Al", 0.5053, 0.3021, 0.5168], ["O", 0.9252, 0.7439, 0.8567], ["O", 0.7654, 0.6748, 0.3005], ["O", 0.3685, 0.8263, 0.6178], ["O", 0.8077, 0.2713, 0.6708], ["Al", 0.2326, 0.8483, 0.595], ["O", 0.2849, 0.2295, 0.3042], ["Al", 0.9714, 0.5728, 0.3665], ["O", 0.1039, 0.1784, 0.5592], ["O", 0.6895, 0.1898, 0.3972], ["O", 0.6546, 0.3924, 0.7277], ["O", 0.3447, 0.4934, 0.8174], ["O", 0.8604, 0.9571, 0.82], ["Mg", 0.4285, 0.0466, 0.4464], ["Al", 0.1746, 0.2262, 0.6929], ["O", 0.0861, 0.9304, 0.7957], ["Al", 0.2019, 0.0867, 0.7692], ["Al", 0.0108, 0.6227, 0.6697], ["O", 0.4795, 0.5901, 0.4598], ["O", 0.0921, 0.4127, 0.7716], ["H", 0.9879, 0.9101, 0.2557], ["H", 0.589, 0.8993, 0.1888], ["H", 0.5373, 0.385, 0.2127], ["H", 0.3411, 0.9874, 0.2611], ["H", 0.1198, 0.1934, 0.8699], ["H", 0.225, 0.3527, 0.876], ["H", 0.1238, 0.0377, 0.9137], ["H", 0.0436, 0.5191, 0.9178]]}, "structure_after_r2scan": {"lattice_angstrom": [[11.46, 0.0, 0.0], [-5.73, 9.924, 0.0], [0.0, 0.0, 26.893]], "sites_fractional": [["Mo", 0.2263, 0.7295, 0.0528], ["Se", 0.8934, 0.3961, 0.9909], ["Se", 0.8934, 0.396, 0.1147], ["Mo", 0.3943, 0.0622, 0.0528], ["Se", 0.0598, 0.7318, 0.9919], ["Se", 0.0598, 0.7287, 0.1151], ["Mo", 0.2268, 0.2296, 0.0533], ["Se", 0.8926, 0.8947, 0.9916], ["Se", 0.8916, 0.8951, 0.1153], ["Mo", 0.3937, 0.5621, 0.0529], ["Se", 0.0601, 0.2291, 0.9913], ["Se", 0.0599, 0.2293, 0.1149], ["Mo", 0.5593, 0.8945, 0.0527], ["Se", 0.2273, 0.5626, 0.9914], ["Se", 0.2269, 0.5628, 0.1147], ["Mo", 0.5601, 0.395, 0.0527], ["Se", 0.2268, 0.0621, 0.9923], ["Se", 0.228, 0.0632, 0.1152], ["Mo", 0.7259, 0.7281, 0.0529], ["Se", 0.393, 0.3953, 0.991], ["Se", 0.3942, 0.396, 0.1149], ["Mo", 0.8937, 0.0622, 0.053], ["Se", 0.5598, 0.7282, 0.9908], ["Se", 0.5597, 0.7279, 0.1144], ["Mo", 0.727, 0.2297, 0.0527], ["Se", 0.393, 0.8952, 0.9907], ["Se", 0.393, 0.8954, 0.1144], ["Mo", 0.8935, 0.5626, 0.0528], ["Se", 0.5605, 0.2289, 0.9907], ["Se", 0.5604, 0.2286, 0.1145], ["Mo", 0.0592, 0.896, 0.054], ["Se", 0.7267, 0.562, 0.9907], ["Se", 0.7263, 0.5616, 0.1146], ["Mo", 0.0598, 0.3958, 0.0529], ["Se", 0.727, 0.0622, 0.991], ["Se", 0.7267, 0.0627, 0.1139], ["Al", 0.5569, 0.0957, 0.3474], ["Al", 0.7366, 0.8387, 0.417], ["O", 0.0326, 0.7501, 0.6238], ["O", 0.2948, 0.3679, 0.4008], ["O", 0.645, 0.6624, 0.3899], ["O", 0.8179, 0.6511, 0.5536], ["Al", 0.6961, 0.8189, 0.7897], ["Al", 0.1035, 0.9092, 0.6684], ["Al", 0.6211, 0.5714, 0.4472], ["O", 0.5148, 0.9872, 0.7064], ["Al", 0.9582, 0.0895, 0.4838], ["O", 0.5795, 0.0484, 0.4873], ["O", 0.2802, 0.3577, 0.7289], ["Al", 0.525, 0.856, 0.2698], ["O", 0.7698, 0.7333, 0.6539], ["O", 0.3023, 0.0432, 0.2649], ["Mg", 0.2126, 0.8226, 0.3787], ["Al", 0.6937, 0.3392, 0.676], ["Al", 0.9448, 0.319, 0.7222], ["Al", 0.8553, 0.7898, 0.5148], ["Al", 0.9029, 0.0531, 0.7685], ["O", 0.0449, 0.9809, 0.6203], ["Al", 0.4215, 0.7026, 0.6201], ["O", 0.5333, 0.2253, 0.326], ["O", 0.5313, 0.5994, 0.7396], ["Al", 0.4325, 0.2924, 0.633], ["O", 0.3872, 0.2288, 0.5704], ["O", 0.596, 0.1685, 0.79], ["Mg", 0.0562, 0.9256, 0.4204], ["O", 0.8856, 0.8881, 0.3822], ["Al", 0.1951, 0.3488, 0.7907], ["O", 0.2952, 0.693, 0.7407], ["Al", 0.4931, 0.536, 0.8028], ["O", 0.5089, 0.4542, 0.6575], ["O", 0.814, 0.0213, 0.4483], ["O", 0.1068, 0.1065, 0.4552], ["O", 0.163, 0.7206, 0.5445], ["Al", 0.5351, 0.2791, 0.7808], ["O", 0.8124, 0.5209, 0.6532], ["O", 0.8278, 0.1517, 0.7529], ["Al", 0.1391, 0.3189, 0.531], ["Al", 0.1484, 0.8382, 0.5045], ["O", 0.4958, 0.4632, 0.3201], ["O", 0.9972, 0.818, 0.4833], ["O", 0.3618, 0.6594, 0.3803], ["O", 0.2355, 0.8769, 0.4501], ["Mg", 0.6837, 0.5673, 0.7097], ["O", 0.3544, 0.1798, 0.78], ["Al", 0.7439, 0.3623, 0.4014], ["O", 0.9796, 0.7184, 0.3745], ["O", 0.5866, 0.0607, 0.6037], ["O", 0.2138, 0.9609, 0.5535], ["O", 0.0052, 0.2649, 0.4877], ["Al", 0.2079, 0.1025, 0.5863], ["Al", 0.9652, 0.9002, 0.849], ["Al", 0.2598, 0.6111, 0.324], ["O", 0.068, 0.5945, 0.9045], ["O", 0.0102, 0.908, 0.2905], ["O", 0.5276, 0.2163, 0.6526], ["Al", 0.7274, 0.8527, 0.6718], ["Al", 0.1331, 0.5775, 0.7628], ["O", 0.2439, 0.4601, 0.3077], ["O", 0.7966, 0.9016, 0.7324], ["Al", 0.8923, 0.7777, 0.3387], ["O", 0.1479, 0.4396, 0.5714], ["O", 0.8124, 0.0081, 0.6358], ["O", 0.0816, 0.1626, 0.7708], ["O", 0.9206, 0.4334, 0.4169], ["O", 0.1881, 0.9808, 0.3662], ["Al", 0.6735, 0.0403, 0.4369], ["Al", 0.4592, 0.8123, 0.7251], ["O", 0.996, 0.4987, 0.7163], ["O", 0.6101, 0.8855, 0.4046], ["O", 0.5637, 0.4319, 0.8127], ["O", 0.7288, 0.7396, 0.4719], ["Al", 0.4432, 0.5267, 0.5223], ["O", 0.5629, 0.4709, 0.5137], ["O", 0.8168, 0.6581, 0.7665], ["O", 0.0556, 0.2923, 0.6753], ["O", 0.3612, 0.7752, 0.298], ["O", 0.8156, 0.1777, 0.5646], ["Al", 0.994, 0.7456, 0.7723], ["O", 0.8011, 0.4795, 0.8496], ["Al", 0.6046, 0.6387, 0.3272], ["O", 0.0539, 0.7649, 0.7108], ["Al", 0.2706, 0.2494, 0.4507], ["O", 0.6419, 0.6776, 0.8282], ["O", 0.4529, 0.6348, 0.568], ["O", 0.6393, 0.2862, 0.5319], ["Al", 0.8466, 0.6688, 0.6163], ["Al", 0.9634, 0.6021, 0.8602], ["O", 0.6948, 0.4587, 0.4394], ["Al", 0.9416, 0.0324, 0.5908], ["O", 0.1247, 0.6235, 0.3458], ["Al", 0.3199, 0.5351, 0.4263], ["O", 0.5461, 0.8712, 0.2073], ["O", 0.1836, 0.5128, 0.4613], ["Al", 0.4566, 0.025, 0.6493], ["Al", 0.1442, 0.445, 0.6382], ["Al", 0.6356, 0.0656, 0.7595], ["O", 0.0677, 0.5456, 0.6265], ["O", 0.5711, 0.7639, 0.3102], ["O", 0.5469, 0.7844, 0.6704], ["O", 0.0629, 0.0358, 0.8878], ["O", 0.2757, 0.9714, 0.6451], ["Al", 0.4216, 0.2184, 0.2817], ["O", 0.2569, 0.2241, 0.641], ["Al", 0.1765, 0.0354, 0.3097], ["O", 0.586, 0.8866, 0.7751], ["O", 0.4285, 0.9538, 0.3812], ["Al", 0.0778, 0.5496, 0.5598], ["O", 0.7991, 0.4437, 0.3428], ["O", 0.1437, 0.2786, 0.8577], ["Al", 0.3202, 0.3787, 0.3332], ["O", 0.314, 0.5468, 0.6561], ["O", 0.5424, 0.3348, 0.2406], ["Al", 0.4083, 0.4954, 0.6952], ["O", 0.2941, 0.3594, 0.5052], ["O", 0.3968, 0.2038, 0.4637], ["O", 0.8855, 0.9525, 0.5331], ["Mg", 0.7718, 0.4781, 0.513], ["Al", 0.011, 0.4185, 0.4664], ["O", 0.0609, 0.6515, 0.8021], ["Mg", 0.6637, 0.4473, 0.3011], ["O", 0.5918, 0.9981, 0.3085], ["O", 0.133, 0.0447, 0.7088], ["O", 0.9475, 0.4733, 0.5169], ["Al", 0.7589, 0.1314, 0.6252], ["Al", 0.4838, 0.8293, 0.3587], ["Al", 0.7357, 0.5746, 0.8249], ["Al", 0.654, 0.1415, 0.5426], ["Al", 0.4916, 0.2918, 0.5175], ["O", 0.9123, 0.7316, 0.8598], ["O", 0.7572, 0.6576, 0.3023], ["O", 0.3554, 0.814, 0.6195], ["O", 0.7944, 0.2587, 0.6724], ["Al", 0.22, 0.8363, 0.5969], ["O", 0.2728, 0.2165, 0.3051], ["Al", 0.9625, 0.5587, 0.3664], ["O", 0.0926, 0.1668, 0.5621], ["O", 0.6743, 0.1793, 0.3995], ["O", 0.6432, 0.3805, 0.7298], ["O", 0.3322, 0.4843, 0.8191], ["O", 0.8486, 0.945, 0.8219], ["Mg", 0.4114, 0.0338, 0.4479], ["Al", 0.1625, 0.2143, 0.6942], ["O", 0.0724, 0.9157, 0.7971], ["Al", 0.1879, 0.0736, 0.7713], ["Al", 0.9972, 0.6104, 0.6709], ["O", 0.4663, 0.5808, 0.4602], ["O", 0.0794, 0.4009, 0.773], ["H", 0.9733, 0.8963, 0.2576], ["H", 0.62, 0.9512, 0.1934], ["H", 0.5249, 0.3712, 0.2112], ["H", 0.3212, 0.9712, 0.2589], ["H", 0.1098, 0.1849, 0.8712], ["H", 0.2175, 0.3435, 0.8779], ["H", 0.1286, 0.0348, 0.9099], ["H", 0.1078, 0.5396, 0.898]]}, "definitions": "The barrier for holes is the channel's valence edge less the insulator's, and that for electrons is the insulator's conduction edge less the channel's. By our own rule, the glass's valence edge passes over one filled level for every 20 anions, which in oxides usually puts it 0.2 to 0.7 eV under the highest, and with nitrogen can put it further. Its conduction edge passes over up to as many empty levels that are spread over fewer than ten atoms.", "run_times": ["r²SCAN and HSE06 on the channel in our DFT code, 2 runs (3 to 12 atoms): 10 to 58 s each on 16 vCPUs (AMD EPYC).", "melt, quench and vibrations of the glass with PET-MAD, 6 runs (125 atoms): 3,907 to 4,171 s each on 4 vCPUs (AMD EPYC).", "r²SCAN relaxation of the glass in our DFT code, 6 runs (125 atoms): 93 to 195 s each on 16 vCPUs (AMD EPYC).", "levels of the glass in our DFT code, once with HSE06 and twice with dielectric-dependent PBE0, 6 runs (125 atoms): 194 to 330 s each on 16 vCPUs (AMD EPYC).", "melt and quench of the film with PET-MAD, 16 runs (159 atoms): 2,422 to 4,992 s each on 4 vCPUs (AMD EPYC).", "relaxation of the sheet on the film with PET-MAD and D3, 16 runs (195 atoms): 284 to 959 s each on 4 vCPUs (AMD EPYC, Intel Xeon).", "r²SCAN+rVV10 relaxation of the stack in our DFT code, 16 runs (195 atoms): 62 to 202 s each on 16 vCPUs (AMD EPYC, Intel Xeon)."]}